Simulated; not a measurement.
{"formula": "Y2CoAu", "space_group": "Amm2", "property": "altermagnetism and spin splitting", "method": {"name": "r²SCAN", "program": "dft", "known_error": "Its classing of a given order agreed with a second analysis for all 137 antiferromagnets in our tests, so it is as sure as the calculated order and structure."}, "notes": ["The values leave out spin–orbit coupling.", "The remaining notes are on the crystal's structure and ground state.", "r²SCAN puts the magnetic metals Cr, Fe and Co too low in energy beside many of their compounds, so one that has been made can seem unstable, most of all where that element is among its competing phases.", "r²SCAN can give a metal moments that are too large, or that the real one lacks, and can choose the wrong order."], "structure": {"cell": {"a": 4.512, "b": 3.792, "c": 10.465}, "sites": [["Y", "2a", 0, 0, 0], ["Y", "2b", 0.5, 0, 0.2829], ["Co", "2a", 0, 0, 0.7189], ["Au", "2b", 0.5, 0, 0.5667]], "relaxed_in": "r²SCAN", "starting_structure": "a calculated one from the Open Quantum Materials Database"}, "values": {"is_altermagnet": false, "largest_spin_moment_within_a_sphere_μB": 1.48}, "ground_state": {"method": "r²SCAN", "program": "dft", "energy_above_hull_meV_per_atom": 106, "magnetic_order": "antiferromagnetic"}, "notes_on_the_results": {"notes": ["In the calculated order, spins are parallel out to 4.51 Å, and opposed in all of the Co–Co pairs at 5.57 Å and in none at 5.89 Å. The real crystal's pattern can be another.", "It isn't an altermagnet, since a translation takes one spin's atoms to the other's, which makes the two spins' bands the same at every k-point. None of the orders that were searched is one."]}}